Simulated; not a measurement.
{"series": "As on N's site in different crystals, at a charge of 0, as a scatterer of heat", "what_changes": "the host, in order of its own conductivity", "about": "These values are gathered from the members' own records, and the series may have further members that aren't given here. A pair of members is compared in the methods that have both. The methods disagree on it if two put it in opposite orders, each by more than any stated margin, and it's otherwise too close to tell if one is within that margin. Signs are counted likewise. A percentage is null where the mean size is within the margin. Agreement between methods doesn't show that they're right.", "quantities": [{"quantity": "the thermal resistivity that 1e20 defects per cm³ add at 300 K, in m K/kW", "methods_and_checks": ["Each value is from VASP's force constants in that method, our T-matrix for one defect, and phono3py's Boltzmann equation, with our own sum over the three lowest branches. HSE06 and PBEsol take part of their force constants from r²SCAN, so the three aren't independent. Scattering by free carriers is left out, and for dopants that give them the measured added resistivity is typically four times r²SCAN's. For other impurities r²SCAN's is typically off by a factor of 1.6, either way. Both missed our pass mark of 1.5. Defects nearly always lower the conductivity, so the tally of signs says little here."], "members": [{"member": "InN", "r²SCAN": 9.82, "HSE06": 8.95, "PBEsol": 10.7}, {"member": "β-Si3N4", "note": "It's at 6h (0.3303, 0.299, 0.25). In r²SCAN the guest has moved 0.9 Å off the site of the N that it replaces, so it isn't a plain substitution. Our conductivity of pure β-Si3N4 is 1.5 to 2 times the measured one.", "r²SCAN": 7.95, "HSE06": 7.99, "PBEsol": 9.51}, {"member": "GaN", "r²SCAN": 3.91, "HSE06": 3.84, "PBEsol": 4.23}, {"member": "AlN", "r²SCAN": 4.75, "HSE06": 4.82, "PBEsol": 5.41}, {"member": "cubic BN", "r²SCAN": 1.88, "HSE06": 1.77, "PBEsol": 1.81}], "agreement": {"all methods": {"on_each_member's_sign": {"agree": 5, "disagree": 0}, "on_each_pair's_order": {"agree": 10, "disagree": 0}}, "HSE06 against r²SCAN": {"on_each_member's_sign": {"agree": 5, "disagree": 0}, "on_each_pair's_order": {"agree": 10, "disagree": 0}, "mean_difference": -0.188, "mean_absolute_difference_as_percent_of_the_mean_size": 4.1, "mean_absolute_difference_in_changes_between_members_as_percent_of_their_mean_size": 10.2}, "PBEsol against r²SCAN": {"on_each_member's_sign": {"agree": 5, "disagree": 0}, "on_each_pair's_order": {"agree": 10, "disagree": 0}, "mean_difference": 0.67, "mean_absolute_difference_as_percent_of_the_mean_size": 12.3, "mean_absolute_difference_in_changes_between_members_as_percent_of_their_mean_size": 19.2}}}, {"quantity": "the fall in the conductivity, as a mean over directions, at 300 K with 1e20 defects per cm³, in per cent", "methods_and_checks": ["Each value is from VASP's force constants in that method, our T-matrix for one defect, and phono3py's Boltzmann equation, with our own sum over the three lowest branches. HSE06 and PBEsol take part of their force constants from r²SCAN, so the three aren't independent. Scattering by free carriers is left out, and for dopants that give them the measured added resistivity is typically four times r²SCAN's. For other impurities r²SCAN's is typically off by a factor of 1.6, either way. Both missed our pass mark of 1.5. Defects nearly always lower the conductivity, so the tally of signs says little here."], "members": [{"member": "InN", "r²SCAN": 52.8, "HSE06": 53.4, "PBEsol": 53.7}, {"member": "β-Si3N4", "note": "It's at 6h (0.3303, 0.299, 0.25). In r²SCAN the guest has moved 0.9 Å off the site of the N that it replaces, so it isn't a plain substitution. Our conductivity of pure β-Si3N4 is 1.5 to 2 times the measured one.", "r²SCAN": 62.3, "HSE06": 62.4, "PBEsol": 61.0}, {"member": "GaN", "r²SCAN": 48.0, "HSE06": 47.4, "PBEsol": 48.3}, {"member": "AlN", "r²SCAN": 61.7, "HSE06": 61.7, "PBEsol": 62.5}, {"member": "cubic BN", "r²SCAN": 59.7, "HSE06": 60.9, "PBEsol": 60.5}], "agreement": {"margin": 1.0, "all methods": {"on_each_member's_sign": {"agree": 5, "disagree": 0}, "on_each_pair's_order": {"agree": 7, "disagree": 0, "too_close_to_tell": 3}}, "HSE06 against r²SCAN": {"on_each_member's_sign": {"agree": 5, "disagree": 0}, "on_each_pair's_order": {"agree": 8, "disagree": 0, "too_close_to_tell": 2}, "mean_difference": 0.26, "mean_absolute_difference_as_percent_of_the_mean_size": 0.9, "mean_absolute_difference_in_changes_between_members_as_percent_of_their_mean_size": 11.2}, "PBEsol against r²SCAN": {"on_each_member's_sign": {"agree": 5, "disagree": 0}, "on_each_pair's_order": {"agree": 8, "disagree": 0, "too_close_to_tell": 2}, "mean_difference": 0.3, "mean_absolute_difference_as_percent_of_the_mean_size": 1.4, "mean_absolute_difference_in_changes_between_members_as_percent_of_their_mean_size": 13.1}}}, {"quantity": "the guest's mean stiffness against being moved alone, as a change in per cent from that of the atom that it replaces", "methods_and_checks": ["Each value is from VASP's force constants in that method, our T-matrix for one defect, and phono3py's Boltzmann equation, with our own sum over the three lowest branches. HSE06 and PBEsol take part of their force constants from r²SCAN, so the three aren't independent. Scattering by free carriers is left out, and for dopants that give them the measured added resistivity is typically four times r²SCAN's. For other impurities r²SCAN's is typically off by a factor of 1.6, either way. Both missed our pass mark of 1.5."], "members": [{"member": "InN", "r²SCAN": 5.0, "HSE06": 4.0, "PBEsol": 4.0}, {"member": "β-Si3N4", "note": "It's at 6h (0.3303, 0.299, 0.25). In r²SCAN the guest has moved 0.9 Å off the site of the N that it replaces, so it isn't a plain substitution. Our conductivity of pure β-Si3N4 is 1.5 to 2 times the measured one.", "r²SCAN": -21.0, "HSE06": -22.0, "PBEsol": -25.0}, {"member": "GaN", "r²SCAN": 13.0, "HSE06": 13.0, "PBEsol": 13.0}, {"member": "AlN", "r²SCAN": 5.0, "HSE06": 4.0, "PBEsol": 2.0}, {"member": "cubic BN", "r²SCAN": 33.0, "HSE06": 29.0, "PBEsol": 29.0}], "agreement": {"margin": 2.0, "all methods": {"on_each_member's_sign": {"agree": 4, "disagree": 0, "too_close_to_tell": 1}, "on_each_pair's_order": {"agree": 9, "disagree": 0, "too_close_to_tell": 1}}, "HSE06 against r²SCAN": {"on_each_member's_sign": {"agree": 5, "disagree": 0}, "on_each_pair's_order": {"agree": 9, "disagree": 0, "too_close_to_tell": 1}, "mean_difference": -1.4, "mean_absolute_difference_as_percent_of_the_mean_size": 9.1, "mean_absolute_difference_in_changes_between_members_as_percent_of_their_mean_size": 6.9}, "PBEsol against r²SCAN": {"on_each_member's_sign": {"agree": 4, "disagree": 0, "too_close_to_tell": 1}, "on_each_pair's_order": {"agree": 9, "disagree": 0, "too_close_to_tell": 1}, "mean_difference": -2.4, "mean_absolute_difference_as_percent_of_the_mean_size": 15.6, "mean_absolute_difference_in_changes_between_members_as_percent_of_their_mean_size": 9.5}}}]}